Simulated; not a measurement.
{"formula": "ThPt4Ge12", "space_group": "Im-3", "property": "optical response and colour of a metal", "method": {"name": "r²SCAN", "program": "dft", "known_error": "In our tests on 21 metals, its reflectance near 633 nm missed the measured one by 4 percentage points in the median, but by 19 to 28 in copper, TiN and AuAl₂, and in an earlier test by 38 in VN."}, "notes": ["The spectrum is that of independent particles, without local fields or spin–orbit coupling. The free electrons' damping isn't calculated, but taken as 0.1 eV. The transitions between bands are smeared by 0.1 eV, and their lifetimes, which would smooth peaks and dips, are left out.", "A reflectance is a flat surface's at normal incidence, and the colour is that of its mirror reflection in daylight. They and ε are means over polarisations. The film is free-standing and has that mean ε, and the sunlight is AM1.5G. The sphere is far smaller than the wavelength, and a value for a range is a mean over photon energy.", "The lowest plasmon is taken as the first energy at which ε₁ rises through zero with an ε₂ under 2, or under 5 if that zero is sharp. The strongest peak of energy loss can lie far higher. Over 8 eV ε₁ often grazes zero, so the plasmon can be many eV wide, and another zero could have counted. Its energy hasn't been tested against measurement."], "structure": {"cell": {"a": 8.628}, "sites": [["Th", "2a", 0, 0, 0], ["Pt", "8c", 0.25, 0.25, 0.25], ["Ge", "24g", 0, 0.1504, 0.355]], "relaxed_in": "r²SCAN", "starting_structure": "a calculated one from the Materials Project"}, "values": {"unscreened_plasma_energy_of_free_electrons_eV": 3.5, "lowest_plasmon_eV": 17.37, "interband_onset_eV": null, "reflectance_percent": {"450 nm": 55, "550 nm": 50, "633 nm": 53, "650 nm": 53}, "permittivity_at_633_nm": {"ε1": 6.0, "ε2": 24}, "interband_ε2": {"0.5 eV": 95, "0.75 eV": 64, "1 eV": 33, "1.25 eV": 19, "1.5 eV": 11, "2 eV": 22, "3 eV": 23, "5 eV": 9.5}, "colour_CIELAB": {"L*": 77, "a*": 1, "b*": -5, "C*": 5}, "sunlight_absorbed_by_an_opaque_piece_percent": 42, "daylight_through_a_10_nm_film_percent": 20, "absorption_of_a_small_sphere_in_water_um2_per_um3": {"400 to 700 nm": 9.9, "700 to 1350 nm": 6.3}, "mean_interband_ε2_from_800_to_2500_nm": 40}, "ground_state": {"method": "r²SCAN", "program": "dft", "energy_above_hull_meV_per_atom": 17, "magnetic_order": "none"}, "notes_on_the_results": {"notes": ["The mean ε₁ first rises through zero at 1.46 eV, but with an ε₂ of 11 that is too damped to count as a plasmon. The lowest zero that is sharp, or has little loss, is the plasmon at 17.37 eV.", "Up to 8 eV, the mean ε₂ of the transitions between bands has a local peak of 27 at 2.5 eV. It is already over 1 at 0.3 eV, the lowest energy that is looked at, so no onset is given. A clear window, in which it stays under 1 just above the plasmon, is looked for only where the plasmon lies under 5 eV.", "Between 0.5 and 5 eV, a small sphere of it in water absorbs with its most prominent peak at 1.45 eV, where its cross-section for each volume is 13 μm² per μm³ and ε is −0.95 + 12i. By 5 eV that cross-section has risen further, to 56. The sphere's plasmon needs ε₁ near −3.5 and a small ε₂."]}, "run_times": {"this_property": ["r²SCAN single point with independent-particle optics (17 atoms, 6×6×6 k-mesh, 253 bands, k·p interpolation between the k-points): 3.0 min on 4 vCPUs (AMD EPYC)."]}}